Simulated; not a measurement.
{"title": "Selective deposition: MoO₂(acac)₂ [bis(acetylacetonato)dioxomolybdenum] on a layer of the inhibitor Hacac [acetylacetone (enol)] on amorphous Al₂O₃ with 7.2 OH per nm²", "layer": {"each_molecule_binds_by": "Hacac + OH* → C₅H₇O₂* + H₂O", "molecules_in_the_full_cell": 4, "molecules_per_nm2": 3.6, "note": "The layer is taken as given here, whether or not it would form and last at a process's temperature."}, "notation": "A star marks what is bound to the surface, and an inhibitor's group is written as its formula in square brackets.", "series": [{"series": "Selective deposition: MoO₂(acac)₂ [bis(acetylacetonato)dioxomolybdenum] on a layer of Hacac [acetylacetone (enol)] on each surface", "what_changes": "the surface"}, {"series": "Selective deposition: each precursor on a layer of Hacac [acetylacetone (enol)] on amorphous Al₂O₃ with 7.2 OH per nm²", "what_changes": "the precursor"}, {"series": "Selective deposition: MoO₂(acac)₂ [bis(acetylacetonato)dioxomolybdenum] on a layer of each inhibitor on amorphous Al₂O₃ with 7.2 OH per nm²", "what_changes": "the inhibitor"}], "method": {"slab": "The slab was cut from a glass that the learned potential PET-MAD-S 1.6 quenched from the melt, and that r²SCAN+rVV10 relaxed to zero stress. Its lower part is held, and carries three split water molecules. That potential placed the water, and annealed the slab, and r²SCAN+rVV10 then chose among several forms. Learned potentials proposed the layer's packing. For this record DFT relaxed all but the 52 held atoms of the slab's 159 (Al₃₆C₂₀H₃₈O₆₅), in a periodic cell of 10.36 by 10.70 Å at 90° (1.11 nm²) that is 35 Å high. Those atoms and that height are the full layer's.", "dft": "Plane-wave PAW DFT, with a cutoff of 540 eV (around which the plane waves fade out), the Γ point alone, Gaussian smearing of 0.01 eV and a dipole correction. Each gas is one molecule in a box, at the same cutoff. Structures were converged on r²SCAN+rVV10's own forces, to 0.05 eV/Å, or at worst 0.1, unless a doubt says otherwise, by our optimiser, in which a learned potential only chooses the next point. Each energy is then a single point with a search for lower electronic states, magnetic ones included. The values in HSE06-D3(BJ), optB88-vdW, rev-vdW-DF2 and ωB97M-V are such single points on r²SCAN+rVV10's structures, and not those methods' own minima or saddles.", "search": "The structures were proposed by the potential PET-MAD (PET-MAD-S 1.6, learned from r²SCAN without spin), with D3(BJ) added. For binding, the whole precursor was dropped on the layer from up to 30 starts, and the lowest were briefly annealed with the layer. A reaction's own start counts as bound too, unless the potential's way in to it has a hump that would hinder it. A lower start behind such a hump is noted, or listed as a reaction if it binds by over 1.8 eV. Each search's energies count from the lowest, in DFT, of a few forms of the layer alone, among them any lower one that it had itself made. These reactions were searched, unless a note says otherwise: the sort that is fastest on the clean face and up to two others, at the roomiest places that the layer leaves, and the likeliest of a few sorts of attack on the inhibitor. For each, the precursor was lowered into the layer from up to 30 starts, held with its bonds half made, and annealed. The lowest structures were climbed to saddles, or scanned along those bonds. Where the top was low, the precursor was also drawn back out by stages, to look for a higher point on its way in. DFT then converged the best path's top and its products, but didn't follow the path between them. A saddle has a negative curvature in DFT along the reacting bonds, and may have soft unstable motions besides. Where none was reached, the top is a structure that springs held, without the springs' energy, which can lie above or below the true saddle. Where the way in has a top too, the values are for the one whose free energy at 500 K is estimated to be higher, and each rate takes whichever is higher by its own method and temperature. One search or more was repeated with springs that keep the face's reacting atoms or the attacked inhibitor in place, as its first path had strayed. That can also bar a real path, such as one that pulls an atom out of the face. A second learned potential also annealed some of the best structures, and its structure is used where DFT found that clearly lower. A lower pose or path, or another reaction altogether, may exist.", "states": "All of these are r²SCAN+rVV10's, unless a key names another method. An atom's number is its place in the cell, and a bonded neighbour is any atom within about 1.3 times the sum of the covalent radii, which at a saddle can be a mere contact. Energies count from the surface before the step, with any arriving gas far away. A slab's gap and edges are those of the whole thin slab at its k-points, surface states and underside included, so they aren't the material's own. The dipole is the whole cell's, and is positive where its positive end is on top. The room above a site is the mean distance to the inhibitors' nearest heavy atom from points 1.5, 3 and 4.5 Å above it, each counted up to 6 Å. Positions are those of the precursor and the atoms that hold it, with the vacuum along +z.", "rates": "Rates are by transition-state theory, from each named method's energies on r²SCAN+rVV10's structures, with a value for each temperature. The spread is the range of the methods' logarithms. rev-vdW-DF2 and optB88-vdW are close kin, so their agreement shows little. Gases are ideal, with their translation, rigid rotation, symmetry number and spin. Estimated vibrations come from a rule of ours, which turns a gas's rigid motions into soft vibrations and is fitted to calculated ones, so their prefactors are only typical ones. On 919 calculated states, most of them outside that fit, it misses the free energy's thermal part by 12% on average (about 13-fold in a rate at 280 °C), and by far more with bulky ligands, so it's shifted to match a like calculated state where there is one. For a bulky precursor that is bonded or reacting on an insulator's layer, that shift instead comes from fits of ours to how tightly its structure is held, made on about 4,000 calculated states. With each face left out in turn, they miss those states' thermal part by 5% on average (about threefold in a rate at 250 °C). They're less sure in the most crowded states, and at a top that is no saddle. Every site is taken to cover 0.2 nm², to match the calculated one, to ignore its neighbours and to trap each molecule that strikes it while it's empty. Desorption follows from that by detailed balance. “At once” marks a constant over kT/h, about 10¹³ s⁻¹, where this theory fails and no spread is given. A reaction's rate is how fast an unreacted site is converted for good, if that were its only reaction. A product can fall back until its by-product leaves, or until a further step uses it up, which is assumed to take a second. Only the time that a site spends unreacted is counted, so a rate can exceed that step's. The rate includes the wait for a molecule, so it can't exceed the collisions, and methods that all reach that limit may still differ on the barrier. Tunnelling, other conformers and a weakly bound molecule's free gliding are left out, so the spread isn't the whole error. These are single steps on an ideal face, and not rates of growth."}, "known_errors": ["This method's transition states missed our check against measurements: r²SCAN+rVV10 put 18 of 19, mostly of small molecules on silicon and metals, lower against the gas than experiments do, and was off by 0.38 eV on average (76% of their mean size, or 3.7 decades in a rate at 250 °C), and rev-vdW-DF2 by 0.30 eV (59%). A second check judged r²SCAN+rVV10's mean errors by pass marks that we fixed beforehand. Its measurements are mostly of small molecules, and its desorptions mostly of weakly bound ones, near 200 K. The 55 free-energy barriers to desorption from metals were 22% off, mostly too high, which passes, but is no better than guessing one value for all (rev-vdW-DF2 was 30% off, mostly too low, and misses). Without Au and Ag r²SCAN+rVV10's error is 32%, which would miss. The 31 on bare oxides and graphite were 18% off, which passes (rev-vdW-DF2 was 29% off, and misses). The 20 prefactors of desorption were 1.5 decades off, mostly too high, which only just passes, but is no better than guessing one value for all. The 16 free-energy barriers to a first reaction on metals were 26% off, mostly too low, which misses (rev-vdW-DF2 was 26% off, mostly too low, and misses). The 14 free-energy barriers to a layer's decomposition on metals were 51% off, mostly too high, which misses, and is no better than guessing one value for all (rev-vdW-DF2 was 50% off, and misses). The worst was four times too high, in a perfect layer that left its fragments no free site, and 3 more layers gave no value. The 10 chances that a precursor reacts at a collision were 4.2 decades off, too high in 8, which misses, and is no better than guessing one value for all (rev-vdW-DF2 was 4.0 decades off, too high in 8, and misses). About half of those references are our estimates from the dose that saturates a face, whereas the calculation is for its best site. The 12 chances that H₂ or CH₄ reacts at a collision with a metal were 1.6 decades off, too high in 12, which passes (rev-vdW-DF2 was 1.0 decades off, too high in 10, and passes). The 43 full layers' densities were 27% off, which misses. On metals the outcome was right for 42 of 43 molecules that react on heating, and 18 of 27 that leave whole, which misses. Another 5 of its slowest cases hadn't ended. No rate was checked for a precursor of Mo, Ru or Hf, on a native oxide, or for any precursor on a layer.", "The layer is one packing in a small periodic cell, on an ideal slab, and a missing molecule repeats in every cell. A real layer has a range of gaps, and boundaries and dirt, and can spread aside to make room. A co-reactant can also change it, as by hydrolysing a silane's remaining ligands. So these numbers don't say whether a real film grows. No barrier in a layer has been checked against a measurement.", "Forty cases on layers were searched again, from another seed and with twice the effort. In r²SCAN+rVV10, 76 bound states moved by 0.06 eV on average (5% of the binding), and three were lower by 0.2 to 0.9 eV. 126 reactions' tops moved by 0.15 eV (13% of their mean distance from the gas's level): 12 were lower by 0.2 to 1.3 eV, and 14 higher by 0.2 to 1.0. So the fastest rate at 250 °C moved over a hundredfold on 17 of 75 faces. Both searches share their potentials and their rules for sites, and can miss the same path.", "Outside the rates, energies are electronic ones, extrapolated to no smearing, with no zero-point, thermal or entropy terms and no spin–orbit coupling. They hold for this slab and coverage, and the slab's size wasn't varied for this case.", "These are calculated steps on ideal slabs, and no forecast of whether or where a film grows, even where the methods agree. A rule that we built on such steps called 22 of 50 published cases of selective deposition rightly (44%), where always saying “no selectivity” gets 25.", "The Al₂O₃ slab isn't in its lowest form. The values here count from the slab as it was prepared, unless they say otherwise."], "doubts": ["This is one patch of 1.1 nm² of one glass, whose sites differ from each other and from other patches'."], "on_the_full_layer": {"doubts": ["Some of these results are doubtful; see the notes after them."], "the_layer_alone": {"room_above_the_roomiest_site_Å": 2.6, "gap_eV": {"r²SCAN+rVV10": 2.84, "HSE06-D3(BJ)": 3.72}, "band_edges_from_the_vacuum_eV": {"r²SCAN+rVV10": {"highest_filled": -4.69, "lowest_empty": -1.85}, "HSE06-D3(BJ)": {"highest_filled": -5.14, "lowest_empty": -1.42}}, "dipole_e_Å": 0.87}, "binding": {"doubts": ["Some of these results are doubtful; see the notes after them."], "value": {"quantity": "adsorption energy of the whole precursor, which is negative where it binds", "eV": {"r²SCAN+rVV10": -0.76, "HSE06-D3(BJ)": -0.85, "optB88-vdW": -1.05, "rev-vdW-DF2": -0.71}, "agreement": "The slab's 4 methods with dispersion agree on the sign, and span 0.34 eV, or 45% of r²SCAN+rVV10's value."}, "held_by": "no bond or hydrogen bond, going by distances", "shortest_distances_Å": {"its O to an inhibitor's H": 2.34}, "height_of_its_Mo_above_the_undisturbed_layer's_highest_heavy_atom_Å": 2.0, "bader_charge_of_the_bound_molecule_e": -0.03, "notes_on_the_results": {"doubts": ["The bound precursor comes within 2.6 Å of its periodic image, so its energy includes that contact."]}}, "reactions": [{"sort": "exchange of its acac with the face's O–H", "equation": "O–H* + MoO₂(acac)₂ → O–MoO₂(acac)* + Hacac"}], "not_searched": ["No attack on the inhibitor was searched, since none of the usual sorts suits it and this precursor.", "The clean face's reaction MoO₂(acac)₂ → MoO₂(acac)* + acac* wasn't searched here.", "The clean face's reaction O–H* + MoO₂(acac)₂ → O–MoO(OH)(acac)₂* wasn't searched here."], "rates": {"celsius": [150, 250, 350], "gas_pressure_Pa": 10, "log10_collisions_with_a_site_per_second": [4.2, 4.1, 4.1], "the_whole_molecule": {"vibrations": "estimated", "entropy_of_adsorption_J_per_mol_K_at_250_C_and_1_bar": -204, "desorption": {"log10_prefactor_per_second_at_250_C": 18.6, "arrhenius_activation_energy_eV_at_250_C": {"r²SCAN+rVV10": 0.64, "rev-vdW-DF2": 0.6, "optB88-vdW": 0.94, "HSE06-D3(BJ)": 0.74}, "log10_rate_constant_per_second": {"r²SCAN+rVV10": [10.9, 12.4, "at once"], "rev-vdW-DF2": [11.4, 12.8, "at once"], "optB88-vdW": [7.4, 9.5, 11.0], "HSE06-D3(BJ)": [9.8, 11.5, 12.6], "spread": [4.0, 3.3, null]}}, "log10_share_of_sites_taken_if_it_did_not_react": {"r²SCAN+rVV10": [-6.7, -8.2, -9.3], "rev-vdW-DF2": [-7.2, -8.7, -9.6], "optB88-vdW": [-3.2, -5.4, -6.9], "HSE06-D3(BJ)": [-5.6, -7.4, -8.5], "spread": [4.0, 3.3, 2.7]}}, "reactions": [{"equation": "O–H* + MoO₂(acac)₂ → O–MoO₂(acac)* + Hacac"}]}, "notes_on_the_results": {"doubts": ["D3's coefficients for Mo switch near these structures, by a step of about 0.14 eV for each such atom, so HSE06-D3(BJ)'s values are less sure."]}}, "on_the_layer_with_one_molecule_missing": {"doubts": ["Some of these results are doubtful; see the notes after them."], "the_layer_alone": {"room_above_the_roomiest_site_Å": 3.0, "gap_eV": {"r²SCAN+rVV10": 3.04, "HSE06-D3(BJ)": 4.13}, "band_edges_from_the_vacuum_eV": {"r²SCAN+rVV10": {"highest_filled": -4.82, "lowest_empty": -1.78}, "HSE06-D3(BJ)": {"highest_filled": -5.51, "lowest_empty": -1.37}}, "dipole_e_Å": 0.96}, "binding": {"doubts": ["Some of these results are doubtful; see the notes after them."], "value": {"quantity": "adsorption energy of the whole precursor, which is negative where it binds", "eV": {"r²SCAN+rVV10": -1.1, "HSE06-D3(BJ)": -1.11, "optB88-vdW": -1.39, "rev-vdW-DF2": -0.95, "ωB97M-V": -1.22}, "agreement": "The slab's 5 methods with dispersion agree on the sign, and span 0.44 eV, or 40% of r²SCAN+rVV10's value."}, "held_by": "no bond or hydrogen bond, going by distances", "shortest_distances_Å": {"its O to an inhibitor's H": 2.3}, "height_of_its_Mo_above_the_undisturbed_layer's_highest_heavy_atom_Å": 1.0, "bader_charge_of_the_bound_molecule_e": -0.02, "notes_on_the_results": {"doubts": ["The bound precursor comes within 2.9 Å of its periodic image, so its energy includes that contact."]}}, "reactions": [{"sort": "exchange of its acac with the face's O–H", "equation": "O–H* + MoO₂(acac)₂ → O–MoO₂(acac)* + Hacac"}], "not_searched": ["No attack on the inhibitor was searched, since none of the usual sorts suits it and this precursor.", "The clean face's reaction MoO₂(acac)₂ → MoO₂(acac)* + acac* wasn't searched here.", "The clean face's reaction O–H* + MoO₂(acac)₂ → O–MoO(OH)(acac)₂* wasn't searched here."], "rates": {"celsius": [150, 250, 350], "gas_pressure_Pa": 10, "log10_collisions_with_a_site_per_second": [4.2, 4.1, 4.1], "the_whole_molecule": {"vibrations": "estimated", "entropy_of_adsorption_J_per_mol_K_at_250_C_and_1_bar": -204, "desorption": {"log10_prefactor_per_second_at_250_C": 18.6, "arrhenius_activation_energy_eV_at_250_C": {"r²SCAN+rVV10": 0.98, "rev-vdW-DF2": 0.83, "optB88-vdW": 1.28, "HSE06-D3(BJ)": 1.0, "ωB97M-V": 1.11}, "log10_rate_constant_per_second": {"r²SCAN+rVV10": [6.8, 9.1, 10.6], "rev-vdW-DF2": [8.6, 10.5, 11.8], "optB88-vdW": [3.3, 6.3, 8.2], "HSE06-D3(BJ)": [6.6, 8.9, 10.5], "ωB97M-V": [5.3, 7.9, 9.6], "spread": [5.3, 4.2, 3.6]}}, "log10_share_of_sites_taken_if_it_did_not_react": {"r²SCAN+rVV10": [-2.7, -5.0, -6.5], "rev-vdW-DF2": [-4.5, -6.4, -7.7], "optB88-vdW": [-0.1, -2.2, -4.2], "HSE06-D3(BJ)": [-2.5, -4.8, -6.4], "ωB97M-V": [-1.2, -3.8, -5.5], "spread": [4.4, 4.2, 3.5]}}, "reactions": [{"equation": "O–H* + MoO₂(acac)₂ → O–MoO₂(acac)* + Hacac"}]}, "notes_on_the_results": {"doubts": ["D3's coefficients for Mo switch near these structures, by a step of about 0.13 eV for each such atom, so HSE06-D3(BJ)'s values are less sure."]}}, "run_times": ["annealing of the layer with the learned potential PET-MAD and D3(BJ), 2 runs (147 to 159 atoms): 314 to 582 s each on 16 vCPUs (AMD EPYC, Intel Xeon).", "search for the precursor's poses on the layer with the learned potential PET-MAD and D3(BJ), 2 runs (178 to 190 atoms): 1,138 to 1,208 s each on 16 vCPUs (Intel Xeon).", "search for the precursor's reaction in the layer with the learned potential PET-MAD and D3(BJ), 3 runs (178 to 190 atoms): 3,873 to 4,230 s each on 16 vCPUs (AMD EPYC, Intel Xeon).", "r²SCAN+rVV10 relaxation of a molecule in the DFT code, with the learned potential PET-MAD choosing the steps (31 atoms): 45 s on 16 vCPUs (AMD EPYC).", "r²SCAN+rVV10 single point of a molecule in the DFT code, with a search for lower electronic states (31 atoms): 78 s on 16 vCPUs (AMD EPYC).", "r²SCAN+rVV10 relaxation, with the learned potential PET-MAD choosing the steps, 16 runs (147 to 190 atoms): 28 to 212 s each on 16 vCPUs (AMD EPYC, Intel Xeon).", "anneals by molecular dynamics, and relaxations with a learned potential, and not DFT, 4 runs (178 to 190 atoms): 60 to 166 s each on one shared H100.", "r²SCAN+rVV10 single point, with a search for lower electronic states, 11 runs (147 to 190 atoms): 76 to 391 s each on 16 vCPUs (AMD EPYC, Intel Xeon).", "r²SCAN+rVV10 search for a saddle in the DFT code, with the learned potential PET-MAD choosing the steps, 2 runs (178 to 190 atoms): 135 to 189 s each on 16 vCPUs (Intel Xeon).", "r²SCAN+rVV10 relaxation of a molecule in the DFT code, with the learned potential PET-MAD choosing the steps (15 atoms): 41 s on 8 vCPUs (AMD EPYC).", "r²SCAN+rVV10 single point of a molecule in the DFT code, with a search for lower electronic states (15 atoms): 29 s on 8 vCPUs (AMD EPYC).", "rev-vdW-DF2 single point, with a search for lower electronic states, 2 runs (147 to 159 atoms): 55 to 58 s each on 16 vCPUs (AMD EPYC).", "optB88-vdW single point, with a search for lower electronic states, 2 runs (147 to 159 atoms): 43 to 60 s each on 16 vCPUs (AMD EPYC).", "HSE06-D3(BJ) single point, with a search for lower electronic states (159 atoms): 259 s on 16 vCPUs (AMD EPYC).", "rev-vdW-DF2 single point of a molecule in the DFT code, with a search for lower electronic states (31 atoms): 27 s on 16 vCPUs (AMD EPYC).", "optB88-vdW single point of a molecule in the DFT code, with a search for lower electronic states (31 atoms): 25 s on 16 vCPUs (AMD EPYC).", "HSE06-D3(BJ) single point of a molecule in the DFT code, with a search for lower electronic states (31 atoms): 61 s on 16 vCPUs (AMD EPYC).", "rev-vdW-DF2 single point of a molecule in the DFT code, with a search for lower electronic states (15 atoms): 19 s on 8 vCPUs (AMD EPYC).", "optB88-vdW single point of a molecule in the DFT code, with a search for lower electronic states (15 atoms): 19 s on 8 vCPUs (AMD EPYC).", "HSE06-D3(BJ) single point of a molecule in the DFT code, with a search for lower electronic states (15 atoms): 25 s on 8 vCPUs (AMD EPYC).", "rev-vdW-DF2 single points on 4 structures in the DFT code, with a search for lower electronic states (190 atoms): 193 s on 16 vCPUs (AMD EPYC).", "optB88-vdW single points on 4 structures in the DFT code, with a search for lower electronic states (190 atoms): 501 s on 16 vCPUs (Intel Xeon).", "HSE06-D3(BJ) single points on 4 structures in the DFT code, with a search for lower electronic states (190 atoms): 958 s on 16 vCPUs (AMD EPYC).", "r²SCAN+rVV10 held relaxation, with the learned potential PET-MAD choosing the steps (178 atoms): 68 s on 16 vCPUs (AMD EPYC).", "HSE06-D3(BJ) single point, with a search for lower electronic states (147 atoms): 17 s on one H100.", "ωB97M-V single point, with a search for lower electronic states (147 atoms): 27 s on one H100.", "ωB97M-V single point of a molecule in the DFT code, with a search for lower electronic states (31 atoms): 420 s on 16 vCPUs (Intel Xeon).", "ωB97M-V single point of a molecule in the DFT code, with a search for lower electronic states (15 atoms): 61 s on 8 vCPUs (AMD EPYC).", "rev-vdW-DF2 single points on 5 structures in the DFT code, with a search for lower electronic states (178 atoms): 772 s on 16 vCPUs (Intel Xeon).", "optB88-vdW single points on 5 structures in the DFT code, with a search for lower electronic states (178 atoms): 196 s on 16 vCPUs (AMD EPYC).", "HSE06-D3(BJ) single points on 5 structures in the DFT code, with a search for lower electronic states (178 atoms): 1,906 s on 16 vCPUs (Intel Xeon).", "ωB97M-V single points on 5 structures in the DFT code, with a search for lower electronic states (178 atoms): 3,098 s on 16 vCPUs (AMD EPYC).", "r²SCAN+rVV10 force constants by finite differences in the DFT code, 5 runs (31 to 178 atoms): 191 to 1,610 s each on 16 vCPUs (AMD EPYC, Intel Xeon)."]}